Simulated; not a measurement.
{"formula": "Fr2NaSbBr6", "space_group": "Fm-3m", "property": "refractive index and optical absorption", "method": {"name": "r²SCAN+rVV10 by independent particles, moved to HSE06's gap, without excitons, local fields, phonons or spin–orbit coupling", "program": "dft", "known_error": "In our tests on 54 crystals with direct gaps over 1.2 eV, it missed the refractive index measured below the gap by 3% on average, while Abbe numbers were about a quarter too high, and absorption near the edge was often only half the measured."}, "notes": ["The onsets share the error of HSE06's gap. In our tests on 31 oxides and halides of Zn, Cd, Ga, In, Ge, Sn or Sb, HSE06's gap was nearly always narrower than the measured one, by 0.55 eV on average.", "The remaining notes are on the crystal's structure and ground state.", "Nearly all the compounds of Fr from which the hull is built are copies of like elements' compounds, so a missing competing phase is likelier than usual.", "The gap of a halide in r²SCAN+rVV10 is typically 25 to 35% too narrow, by our tests."], "caution": "Some of these results are doubtful; see the notes after them.", "structure": {"cell": {"a": 11.287}, "sites": [["Fr", "8c", 0.25, 0.25, 0.25], ["Na", "4a", 0, 0, 0], ["Sb", "4b", 0.5, 0.5, 0.5], ["Br", "24e", 0.2531, 0, 0]], "relaxed_in": "r²SCAN+rVV10", "starting_structure": "a guess, made by putting other elements into another crystal's structure, with its cell estimated from like compounds, by learned potentials and a fit to DFT's volumes"}, "values": {"refractive_index_at_long_wavelengths": 1.99, "electronic_permittivity": 3.98, "refractive_index_at_589_nm": 2.09, "abbe_number": 12, "onset_of_direct_absorption_at_1_per_μm_eV": 3.41, "onset_above_band_gap_eV": 0.24, "onset_of_direct_absorption_at_10_per_μm_eV": 3.53, "direct_absorption_at_589_nm_per_μm": 0, "efficiency_of_an_ideal_solar_cell_0.5_μm_thick_by_direct_absorption_percent": 1.5}, "ground_state": {"method": "r²SCAN+rVV10", "program": "dft", "energy_above_hull_meV_per_atom": 10, "magnetic_order": "none"}, "notes_on_the_results": {"notes": ["Every transition is moved up by 0.43 eV, which makes the least direct gap 3.41 eV, as in HSE06. The band gap in HSE06 is 3.17 eV, and without phonons nothing is absorbed between the two.", "The transition across r²SCAN+rVV10's least direct gap, at L, is allowed: its Kane energy 2|p|²/m is 1.93 eV, as a mean over polarisations.", "Up to 10 eV, the mean ε₂, smoothed by 0.1 eV, has peaks of 2.9 at 3.8 eV, 5.7 at 4.4 eV, 5.2 at 5.7 eV and 4.7 at 8.7 eV.", "Sunlight (AM1.5G) offers 1.2 mA/cm² above the band gap of 3.17 eV, of which a film 500 nm thick on a mirror, with no reflection at its front, absorbs 0.6 by direct transitions. With only the radiative loss of a perfect absorber with that gap, a film's efficiency would be 1.5%.", "Spin–orbit coupling, which is left out, narrows the least direct gap by 0.10 eV, and may move the onsets by as much."]}, "run_times": {"this_property": ["HSE06 single point with band energies (10 atoms, 3×3×3 k-mesh, bands at 3 k-points): 16 s on 16 vCPUs (Intel Xeon).", "r²SCAN+rVV10 single point with independent-particle optics, 2 runs (10 atoms, 4×4×4 k-mesh): 70 s (1 k-point for the optics, 25 empty bands) and 5.3 min (62 empty bands, k·p interpolation between the k-points) on 4 vCPUs (Intel Xeon).", "Together these used 30 vCPU-minutes."]}}